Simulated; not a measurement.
{"formula": "GdDySe2I2", "space_group": "Pmm2", "property": "magnetic ground state among collinear orders", "method": {"name": "r²SCAN+rVV10", "program": "our DFT code", "known_error": "On compounds whose moments are Gd's in our tests, it told rightly whether a magnet has a net moment or is an antiferromagnet in 74 of 88, and gave a net moment to 14 of the 68 antiferromagnets. Its competing phases and elements may have used any of our builds. Put on one zero, their energies agreed within 0.13 meV per atom in nine of ten, but about one magnetic run in fifty ended in another state."}, "notes": ["The moments are spins alone, and a site's is that within a sphere whose radius is about 0.4 of its atom's shortest bond.", "The values with spin–orbit coupling rest on a further run, with no atom moved and the spins started along c. All the others leave it out. That run, and the one without it on the same k-points, are VASP's in r²SCAN, since our DFT code can't add it with our PAW files that hold 4f electrons in the core. VASP's hold them there too.", "Dy is calculated as trivalent, with its 4f electrons held in the core, so their moment and levels are left out. Its PAW file is pslibrary's, regenerated with an added f projector that was set by agreement with VASP.", "The gap in r²SCAN+rVV10 is usually too narrow, but the 4f levels that are left out, above all Pr's and Tb's, can really lie inside a wide gap, and make the real one narrower still.", "With spin–orbit coupling a gap in r²SCAN+rVV10 is usually too narrow, so it needn't be nearer the real one than the gap without.", "The ground state's values with spin–orbit coupling are our DFT code's without it, plus the changes that VASP finds in r²SCAN, since our DFT code can't add it with our PAW files that hold 4f electrons in the core."], "caution": "Some of these results are doubtful; see the notes after them.", "values": {"magnetic_order_without_the_4f_moments_of_Dy": "antiferromagnetic", "kind_of_order_is_decided_in_this_method": true, "net_moment_without_the_4f_moments_of_Dy_μB_per_formula_unit": 0.0, "site_moments_without_the_4f_moments_of_Dy_μB": {"Gd": [6.98, -6.98]}, "with_spin_orbit": {"sizes_of_spin_moments_without_the_4f_moments_of_Dy_μB": {"Gd": 6.96}}, "without_it_on_the_same_k_points": {"sizes_of_spin_moments_without_the_4f_moments_of_Dy_μB": {"Gd": 6.98}}, "list_of_orders": [{"order": "the ground state's order (spins opposed in all of the Gd–Gd pairs at 4.24 Å, all at 5.65 Å and all at 8.86 Å)", "energy_meV_per_magnetic_atom": -2.6}, {"order": "spins opposed in all of the Gd–Gd pairs at 4.24 Å, all at 5.65 Å and none at 8.86 Å", "energy_meV_per_magnetic_atom": -2.6}, {"order": "spins opposed in none of the Gd–Gd pairs at 4.24 Å, all at 5.65 Å and none at 8.86 Å", "energy_meV_per_magnetic_atom": -2.0}, {"order": "spins opposed in none of the Gd–Gd pairs at 4.24 Å, all at 5.65 Å and all at 8.86 Å", "energy_meV_per_magnetic_atom": -2.0}, {"order": "parallel spins", "energy_meV_per_magnetic_atom": 0}]}, "structure": {"cell": {"a": 4.244, "b": 5.646, "c": 8.862}, "sites": [["Gd", "1a", 0, 0, 0], ["Dy", "1d", 0.5, 0.5, 0.2557], ["Se", "1b", 0, 0.5, 0.0403], ["Se", "1c", 0.5, 0, 0.2205], ["I", "1b", 0, 0.5, 0.4991], ["I", "1c", 0.5, 0, 0.7522]], "relaxed_in": "r²SCAN+rVV10", "starting_structure": "a calculated one from the Open Quantum Materials Database"}, "ground_state": {"method": "r²SCAN+rVV10", "program": "our DFT code", "energy_above_hull_meV_per_atom": 4}, "notes_on_the_results": {"notes": ["By their coarse meshes of k-points, the list's energies can be several meV off.", "Spins are opposed in all of the Gd–Gd pairs at 4.24 Å and in all at 5.65 Å. The spins form alternating (111) layers, 3.2 Å apart. The pairs that Se bridges at over 140° are Gd–Se–Gd at 5.65 Å (166°), all opposed.", "This is the lowest state found from 12 collinear starts. The list's distances and energies, per Gd, are from rougher runs with fewer k-points, on the structure relaxed from parallel spins. With the full k-points, and relaxed only where that promised a gain, this state lies 2.5 meV per Gd below parallel spins. Relaxing this order promised next to no gain, so its structure is the one to which the parallel start relaxed. The list leaves out further states, from −0.8 up.", "The ground state's band edges weren't searched for again with spin–orbit coupling, so its gap with that may be too wide."]}}